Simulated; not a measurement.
{"formula": "LaYSe3", "space_group": "Pnma", "property": "surface energy and band edges", "of": {"face": "(0 0 1)", "termination": "Y, with Se at 0.27 Å beneath it as cut"}, "method": {"name": "r²SCAN+rVV10 on a slab, with HSE06 for the band edges that are marked so", "program": "dft", "known_error": "In our tests on ten faces, ionisation energies were on average 0.4 eV off in HSE06 and 0.8 in r²SCAN, and up to 1.1 and 1.7 too low (MgO), and seven faces' affinities 0.3 and 0.4 eV off on average, and up to 0.9 and 1.2; the surface energy is untested."}, "notes": ["The cut breaks 18.4 Y–Se (2.91 to 3.01 Å) bonds per nm², for the two new faces together.", "The slab is bare and stoichiometric. A learned potential (PET-OMat) chose its cut and starting positions, from which r²SCAN+rVV10 relaxed it, with its middle held. A reconstruction may have been missed."], "caution": "The crystal's structure or ground state is in some doubt; see the notes after the results.", "structure": {"cell": {"a": 7.782, "b": 4.198, "c": 16.047}, "sites": [["La", "4c", 0.1396, 0.25, 0.2001], ["Y", "4c", 0.272, 0.25, 0.9567], ["Se", "4c", 0.0099, 0.25, 0.3951], ["Se", "4c", 0.1526, 0.25, 0.7846], ["Se", "4c", 0.3742, 0.25, 0.5602]], "relaxed_in": "r²SCAN+rVV10", "starting_structure": "a calculated one from the Alexandria database", "slab": {"atoms": 40, "thickness_A": 32.1, "surface_cell": {"a": 4.2, "b": 7.78, "gamma": 90.0}}}, "values": {"surface_energy_J_per_m2": 1.02, "ionisation_energy_eV": 4.83, "electron_affinity_eV": 3.97, "ionisation_energy_hse06_eV": 5.03, "electron_affinity_hse06_eV": 3.85, "gap_at_face_eV": 0.86, "tensile_surface_stress_averaged_over_directions_N_per_m": 0.2, "outer_atoms_move_out_from_slab_middle_A": {"Y": -0.47}}, "ground_state": {"method": "r²SCAN+rVV10", "program": "dft", "energy_above_hull_meV_per_atom": 3, "magnetic_order": "none"}, "notes_on_the_results": {"notes": ["The remaining notes are on the crystal's structure and ground state.", "At its size, the gap in r²SCAN+rVV10 is typically 20 to 40% too narrow, by our tests, and can be under half the real one."]}, "run_times": {"this_property": ["The learned potential PET-OMat, first guess at the structure, which DFT may not use (20 atoms): 11 s on 4 vCPUs (AMD EPYC).", "The learned potential PET-OMat, screening and relaxations of candidate slabs, 3 runs (at most 128 atoms): from 34 s (1 face) to 8.6 min (15 faces) on 16 vCPUs, summing to 10 min.", "r²SCAN+rVV10 relaxation in a fixed cell, 6 runs (cell with vacuum): from 17 s (20 atoms, 18 k-points, 5 steps) to 90 s (60 atoms, 12 k-points, 6 steps) on 16 vCPUs (AMD EPYC), summing to 5.8 min.", "r²SCAN+rVV10 single point, 11 runs: from 9 s (40 atoms, 4 k-points, cell with vacuum) to 90 s (60 atoms, 14 k-points, cell with vacuum) on 16 vCPUs, summing to 5.4 min.", "r²SCAN+rVV10 single point (20 atoms, 12 k-points, cell with vacuum): 21 s on 4 vCPUs (Intel Xeon).", "r²SCAN+rVV10 single point with band energies, 3 runs (cell with vacuum): from 63 s (40 atoms, 28 k-points, bands at 26 k-points) to 2.0 min (60 atoms, 14 k-points, bands at 21 k-points) on 16 vCPUs (AMD EPYC), summing to 4.6 min.", "r²SCAN+rVV10 single point with band energies, 2 runs (20 atoms, bands at 1 k-point): 22 s (30 k-points) and 31 s (42 k-points) on 4 vCPUs (Intel Xeon).", "HSE06 single point with band energies (20 atoms, 30 k-points, bands at 1 k-point): 31 s on 32 vCPUs (AMD EPYC).", "HSE06 single point, 3 runs (cell with vacuum): from 73 s (20 atoms, 12 k-points) to 82 s (40 atoms, 4 k-points) on 16 vCPUs (AMD EPYC), summing to 3.9 min.", "Together these used 8.4 vCPU-hours.", "These runs were for 3 cuts of its faces together."]}}